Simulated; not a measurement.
{"subject": "Diffusion of one Co adatom on Ta(110) with Au in a quarter of its top layer", "series": ["Adatoms on Ta(110) with Au in a quarter of its top layer, in which the adatom changes", "Co adatoms on Ta(110), with a solute in a quarter of its top layer, in which the solute changes"], "substrate": "The cell has Au₄Ta₆₀ and one adatom, in 11.41 × 11.41 Å at 109°, and is 22.5 Å high. It was cut from the bcc crystal (a = 3.294 Å in r²SCAN+rVV10), with close-packed rows along x, and its lowest 32 atoms are held. The added element's arrangement is a chosen model, p(2×2), and wasn't compared with others, such as mixed, clustered or misfitted ones. The clean slab was relaxed in each semilocal method, also from one random shake, which found nothing lower by over 0.02 eV. No other reconstruction was tried, whatever the real face does.", "method": {"r²SCAN+rVV10": "Plane-wave PAW in the DFT code, with a cutoff of 510 eV (the middle of a smooth one), 3 × 3 k-points centred on Γ, Gaussian smearing of 0.15 eV extrapolated to zero, and a dipole correction. Spin is collinear, with a free moment. Each site and saddle is converged to 0.03 eV/Å on DFT's own forces, and each saddle's DFT curvature along its path is negative or nearly zero, unless a doubt says otherwise. Forces had an SCF tolerance of 1e-6 eV an atom, which is looser than the default. Each energy had the default, and the program's search for lower electronic states.", "PBEsol": "Converged in the same way at its own lattice constant (-0.4%), with a cutoff of 420 eV. Its points began at r²SCAN+rVV10's, and it had no search of its own for other sites or paths.", "RPBE": "Converged in the same way at its own lattice constant (+1.4%), with a cutoff of 420 eV. r²SCAN+rVV10's points didn't give its barriers, so it had a search of its own, from those paths.", "search": "The learned potential PET-OMat-S v1.0.0, corrected to this case's 34 r²SCAN+rVV10 points, proposed the structures. From 13 unlike places it found 2 sites and traced 5 paths between sites, and 5 exchanges with one surface atom, of which DFT followed the lowest if it came within about 0.6 eV of the hops. Every energy here is DFT's, but which sites a saddle joins, and the stability of each point in other directions, rest on that corrected potential.", "left_out": "The energies have no zero-point or thermal part, and no spin–orbit coupling. The cell is neutral, and the surface has no defects but those named."}, "known_errors": ["No measurement on a strained, capped, alloyed or partly covered metal was compared. Against 87 measured barriers on flat faces, mostly of metals, r²SCAN+rVV10's median error is 26% (0.08 eV), more often too high than too low, which misses our mark of 20%. Between cases that share an adatom or a substrate and differ by over 0.1 eV, it has the right order in 169 of 186 pairs, with a mean error of 47% of the mean difference. The measurements have errors too, and those of different laboratories sometimes differ severalfold. On the 67 that all three have, the median errors are 25% in r²SCAN+rVV10, 26% in PBEsol and 19% in RPBE.", "Against 26 measured adsorption energies of metal atoms, nearly all on metals, r²SCAN+rVV10's median error is 26% (0.53 eV; always guessing the measured median gives 15%), and it binds too strongly in 21. That misses our mark of 10%.", "A harder search from other starts, begun on another potential, was made for 24 random cases of this sort. It changed none of 31 barriers by over 0.03 eV, and 2 more had a value in only one of the searches. Rearranged structures are only met by chance, and it met one over 0.1 eV below the usual search's lowest in 1 of those cases. In one its lowest site was 1.6 eV (20%) higher.", "In 15 random cases on flat metals, two more layers with a finer k-mesh and more vacuum changed barriers by a mean of 0.01 eV (2% of their mean size) and at most 0.03 eV, and adsorption energies by a mean of 0.04 eV (1% or less of their mean size) and at most 0.14 eV. In 1 case the larger cell gave no barrier. In one more the two cells' lowest sites were unlike structures, 2.8 eV apart.", "In 11 random cases on flat metals, a wider cell changed barriers by a mean of 0.01 eV (3% of their mean size) and at most 0.07 eV, and adsorption energies by a mean of 0.04 eV (1% of their mean size) and at most 0.11 eV. In one more the two cells' lowest sites were unlike structures, 1.1 eV apart."], "meanings": "An adsorption energy is from the clean slab and the free atom, and is negative where the atom binds. A barrier for hopping is the highest saddle on the lowest route that was found from the adatom's lowest site to a copy of it, less that site's energy. A structure counts as rearranged, and not as a site, if an atom of the slab has left its place, or if the adatom lies over 2 Å below where it would touch the slab from above (by covalent radii). In an exchange the adatom takes a surface atom's place, and that atom becomes the adatom. Its barrier also counts from the lowest site.", "energies_eV": {"barrier for hopping, in the easiest direction": {"r²SCAN+rVV10": 0.846, "PBEsol": 0.991, "RPBE": 0.886}, "barrier for exchange with a surface atom": {"r²SCAN+rVV10": 0.933, "PBEsol": 0.829, "RPBE": 0.564}, "adsorption energy": {"r²SCAN+rVV10": -4.393, "PBEsol": -5.174, "RPBE": -3.944}}, "agreement_between_methods": ["The barrier for hopping spans 0.145 eV among these 3 methods, or 16% of their mean size.", "The adsorption energy spans 1.230 eV among these 3 methods, or 27% of their mean size.", "Of the easiest hop and exchange, the easiest hop is lower in r²SCAN+rVV10, while exchange is lower in PBEsol and RPBE.", "They agree on the sign of each energy that more than one of them gives."], "rates_per_second": {"about": "At 25, 100, 250 and 400 °C, for crossing one copy of that saddle from the site that its barrier counts from, by transition-state theory with no tunnelling or recrossing. Every method takes r²SCAN+rVV10's prefactors, which treat the adatom alone, on a held slab, as a quantum harmonic oscillator. The prefactors haven't been checked against measurements, and an error of 0.1 eV in a barrier changes a rate 49-fold at 25 °C and 5.6-fold at 400 °C.", "hopping, in the easiest direction": {"prefactor": "4.0e12, 3.9e12, 3.9e12, 3.9e12 (from vibrations of 3.4, 5.1 and 5.4 THz at the site, and 4.3 and 5.5 THz across the saddle)", "r²SCAN+rVV10": "2.0e-2, 1.5e1, 2.8e4, 1.8e6", "PBEsol": "7.0e-5, 1.6e-1, 1.1e3, 1.5e5", "RPBE": "4.2e-3, 4.2e0, 1.1e4, 9.1e5", "fastest_over_slowest": "2.8e2, 91, 25, 12"}, "exchange with a surface atom": {"prefactor": "4.0e12, 3.9e12, 3.9e12, 3.9e12 (assumed to be that for hopping in the easiest direction, so these rates may be tenfold off or more)", "r²SCAN+rVV10": "6.7e-4, 9.8e-1, 4.0e3, 4.0e5", "PBEsol": "3.8e-2, 2.5e1, 4.0e4, 2.4e6", "RPBE": "1.2e3, 9.5e4, 1.4e7, 2.3e8", "fastest_over_slowest": "1.7e6, 9.6e4, 3.6e3, 5.8e2"}}, "routes_in_r²SCAN+rVV10": {"barrier for hopping, in the easiest direction": "Routes of this height span the whole plane. On the corrected potential one of them has 2 moves, of 2.7 and 3.0 Å, and advances by (1.9, -5.4) Å.", "barrier for exchange with a surface atom": "On the corrected potential the Au atom that is pushed out ends 3.2 Å from where the adatom was."}, "sites_and_saddles_in_r²SCAN+rVV10": {"lowest site": {"place": "a long bridge (the lattice's own site)", "nearest_neighbours_A": "1 Ta at 2.40, 1 Au at 2.53, 2 Ta at 2.61", "height_over_the_clean_slab's_outermost_atom_A": 1.49, "most_displaced_atom_of_the_slab": "Ta, by 0.35 Å", "adatom's_Bader_charge_e": -0.36, "adatom's_Hirshfeld_moment_muB": 1.76, "cell's_moment_muB": 1.63, "change_in_the_work_function_eV": -0.09, "atoms_around_the_adatom_A": "Co 0.00 0.00 0.00; Ta 1.09 1.54 -1.48; Au -1.16 -1.64 -1.53; Ta 1.75 -1.27 -1.47; Ta -1.78 1.22 -1.47; Ta -0.03 -0.04 -3.71"}, "saddle of the hop": {"energy_over_the_lowest_site_eV": 0.846, "place": "a short bridge", "nearest_neighbours_A": "1 Ta at 2.40, 1 Au at 2.48", "height_over_the_clean_slab's_outermost_atom_A": 1.82, "most_displaced_atom_of_the_slab": "Au, by 0.15 Å", "adatom's_Bader_charge_e": -0.1, "adatom's_Hirshfeld_moment_muB": 2.06, "cell's_moment_muB": 1.98, "change_in_the_work_function_eV": -0.19, "adatom's_rough_share_of_the_motion_along_the_path": 0.95, "atoms_around_the_adatom_A": "Co 0.00 0.00 0.00; Ta -0.60 1.39 -1.87; Au 0.44 -1.52 -1.91; Ta 2.23 1.25 -1.75; Ta -2.39 -1.36 -1.78; Ta 3.29 -1.39 -1.82; Ta -3.44 1.29 -1.80"}, "saddle of the exchange": {"energy_over_the_lowest_site_eV": 0.933, "nearest_neighbours_A": "1 Ta at 2.40, 1 Ta at 2.47, 1 Ta at 2.48, 1 Au at 2.49", "height_over_the_clean_slab's_outermost_atom_A": 1.08, "most_displaced_atom_of_the_slab": "Au, by 1.68 Å, with its neighbours 1 Co at 2.49, 2 Ta at 2.71, 1 Ta at 2.77 Å", "adatom's_Bader_charge_e": -0.54, "adatom's_Hirshfeld_moment_muB": 1.47, "cell's_moment_muB": 1.61, "change_in_the_work_function_eV": 0.14, "adatom's_rough_share_of_the_motion_along_the_path": 0.19, "atoms_around_the_adatom_A": "Co 0.00 0.00 0.00; Ta -1.24 -1.76 -1.05; Ta -1.91 1.08 -1.14; Ta 1.66 -1.44 -1.14; Au 1.43 2.03 0.20; Ta -0.09 -0.12 -3.18; Ta -0.01 3.88 -1.15; Ta 3.66 1.28 -1.15"}, "end of the exchange": {"nearest_neighbours_A": "1 Ta at 2.48, 1 Au at 2.59, 1 Ta at 2.66, 2 Ta at 2.67, 2 Ta at 2.81", "height_over_the_clean_slab's_outermost_atom_A": -0.27, "most_displaced_atom_of_the_slab": "Au, by 2.32 Å, with its neighbours 1 Co at 2.59, 1 Ta at 2.71, 2 Ta at 2.81 Å", "place": "in the place of the atom that it pushed out", "adatom's_Bader_charge_e": -0.75, "adatom's_Hirshfeld_moment_muB": 1.26, "cell's_moment_muB": 1.18, "change_in_the_work_function_eV": -0.03, "atoms_around_the_adatom_A": "Co 0.00 0.00 0.00; Ta -0.85 -1.21 -1.98; Au 0.91 1.29 2.05; Ta 1.05 1.49 -1.94; Ta -2.65 0.12 0.24; Ta 1.00 -2.46 0.24; Ta -0.74 2.70 0.27; Ta 2.79 0.21 0.27; Ta -1.82 1.50 -1.98; Ta 2.02 -1.21 -1.98; Ta -1.82 -2.58 0.26; Ta 2.11 2.99 0.31"}, "other site 1": {"energy_over_the_lowest_site_eV": 0.279, "place": "a long bridge (the lattice's own site)", "nearest_neighbours_A": "2 Ta at 2.41, 1 Ta at 2.69", "height_over_the_clean_slab's_outermost_atom_A": 1.7, "most_displaced_atom_of_the_slab": "Ta, by 0.08 Å", "adatom's_Bader_charge_e": -0.47, "adatom's_Hirshfeld_moment_muB": 1.67, "cell's_moment_muB": 2.59, "change_in_the_work_function_eV": -0.16, "atoms_around_the_adatom_A": "Co 0.00 0.00 0.00; Ta 1.10 1.29 -1.72; Ta -0.84 -1.47 -1.72; Ta -1.76 1.24 -1.62; Au 2.01 -1.42 -1.70; Ta 0.12 -0.08 -3.97"}}, "in_the_other_searches": {"RPBE": {"lowest site": {"place": "a long bridge (the lattice's own site)", "nearest_neighbours_A": "1 Ta at 2.38, 1 Au at 2.58, 1 Ta at 2.58, 1 Ta at 2.59", "size_of_the_adatom's_moment_muB": 1.19}, "saddle of the easiest hop": {"place": "a short bridge", "nearest_neighbours_A": "1 Ta at 2.34", "size_of_the_adatom's_moment_muB": 1.71}}}, "clean_surface": {"work_function_eV": {"r²SCAN+rVV10": 4.56, "PBEsol": 4.52, "RPBE": 4.27}, "top_layer's_d_band_centre_from_the_Fermi_level_eV": {"r²SCAN+rVV10": {"Au": -4.72, "Ta": 1.01}}}, "free_atom": {"moment_muB": {"r²SCAN+rVV10": 3.0, "PBEsol": 3.0, "RPBE": 3.0}}, "run_times": ["r²SCAN+rVV10 relaxation of a bulk metal in the DFT code (1 atoms): 12 s on 8 vCPUs (AMD EPYC).", "r²SCAN+rVV10 relaxation of a clean slab (64 atoms): 897 s on 16 vCPUs (AMD EPYC).", "search for sites and paths on the learned potential PET-OMat-S v1.0.0 (65 atoms): 289 s on 8 vCPUs (Intel Xeon).", "r²SCAN+rVV10 single points that steer the search in the DFT code, 8 runs (65 atoms): 502 to 2,731 s each on 16 vCPUs (AMD EPYC 9755, Intel Xeon, Intel Xeon 6975P-C).", "search for sites and paths on the learned potential PET-OMat-S v1.0.0, corrected to the DFT points so far, 5 runs (65 atoms): 264 to 438 s each on 8 vCPUs (AMD EPYC, Intel Xeon).", "r²SCAN+rVV10 points that settle a minimum, and its search for lower states, in the DFT code, 3 runs (65 atoms): 1,152 to 1,870 s each on 16 vCPUs (AMD EPYC).", "convergence of a site or saddle in the DFT code, with no result as it ran out of memory, 3 runs: 1,724 to 2,464 s each on 16 vCPUs (AMD EPYC).", "r²SCAN+rVV10 points that settle a saddle, and its search for lower states, in the DFT code, 3 runs (65 atoms): 2,168 to 5,776 s each on 32 vCPUs (AMD EPYC, Intel Xeon).", "r²SCAN+rVV10 single point of a clean slab, with the search for lower states, in the DFT code (64 atoms): 2,174 s on 16 vCPUs (AMD EPYC 9755).", "r²SCAN+rVV10 states of a free atom in the DFT code (1 atoms): 152 s on 8 vCPUs (AMD EPYC).", "r²SCAN+rVV10 single points for the adatom's vibrations in the DFT code, 2 runs (65 atoms): 2,026 to 2,599 s each on 16 vCPUs (AMD EPYC).", "PBEsol relaxation of a bulk metal in the DFT code (1 atoms): 8 s on 8 vCPUs (AMD EPYC).", "PBEsol relaxation of a clean slab, 2 runs (64 atoms): 98 to 551 s each on 16 vCPUs (Intel Xeon).", "PBEsol single point of a clean slab, with the search for lower states, in the DFT code (64 atoms): 662 s on 16 vCPUs (Intel Xeon).", "PBEsol states of a free atom in the DFT code (1 atoms): 26 s on 8 vCPUs (AMD EPYC).", "PBEsol points that settle a minimum, and its search for lower states, in the DFT code, 2 runs (65 atoms): 638 to 1,420 s each on 16 vCPUs (AMD EPYC).", "PBEsol points that settle a saddle, and its search for lower states, in the DFT code, 3 runs (65 atoms): 766 to 1,976 s each on 16 vCPUs (AMD EPYC, Intel Xeon).", "RPBE relaxation of a bulk metal in the DFT code (1 atoms): 9 s on 8 vCPUs (AMD EPYC).", "RPBE relaxation of a clean slab, 2 runs (64 atoms): 38 to 518 s each on 16 vCPUs (AMD EPYC).", "RPBE single point of a clean slab, with the search for lower states, in the DFT code (64 atoms): 681 s on 16 vCPUs (AMD EPYC).", "RPBE states of a free atom in the DFT code (1 atoms): 30 s on 8 vCPUs (AMD EPYC).", "RPBE points that settle a minimum, and its search for lower states, in the DFT code, 3 runs (65 atoms): 989 to 1,887 s each on 16 vCPUs (AMD EPYC, Intel Xeon).", "RPBE points that settle a saddle, and its search for lower states, in the DFT code, 3 runs (65 atoms): 804 to 2,649 s each on 16 vCPUs (AMD EPYC, Intel Xeon).", "RPBE single points that steer the search in the DFT code, 4 runs (65 atoms): 221 to 586 s each on 16 vCPUs (AMD EPYC, Intel Xeon)."]}